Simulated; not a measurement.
{"formula": "BaGaGeH", "space_group": "P3m1", "property": "lattice thermal conductivity", "of": {"temperature_K": 600}, "method": {"name": "the phonons' Boltzmann equation with three-phonon, four-phonon and isotope scattering, and wave-like tunnelling between branches, on forces from r²SCAN", "program": "The DFT code, and phono3py 4.13, with our own scripts for the force constants, the four-phonon rates and the isotopes' scattering", "known_error": "In our test of r²SCAN near 300 K on 44 crystals that are bonded in three dimensions, it lay typically 13% above single crystals' measured values and 50% above polycrystals', and one in ten was off by a factor of 2. None of those was a metal or a magnet, or held hydrogen. Our first tests had four-phonon rates from the quartic constants alone. With this record's method, on r²SCAN's or r²SCAN+rVV10's forces from the DFT code, 68 crystals' conductivities near 300 K lay a median of 12% above their measured values, and missed them by a factor of 1.3 on average. Most of those have no molecular ion."}, "notes": ["The crystal is taken as perfectly ordered, and any mixing of its elements on one kind of site, as in a solid solution, would usually lower the conductivity, and greatly if their masses differ widely.", "The conductivity is a mean over directions, for the perfect lattice as it is at 0 K, whether or not that survives to this temperature.", "The force constants were fitted to the forces in 150 randomly displaced supercells, with Born charges found by perturbation theory with r²SCAN.", "The strongest bonds set the cubic forces' share, which says little of a loosely held atom.", "The carriers' medians are weighted by the heat that each mode carries, and that of the free path needn't be the product of the other two. These medians follow whichever modes still carry the heat, so more scattering can raise them.", "Branches are counted from the lowest at each wavevector.", "The phonons' mesh has 3,757 wavevectors, and a listed mode's share of the heat is that of all its equivalent wavevectors together. The modes nearest Γ also stand for the longer waves that the mesh misses, so their shares, and those of the lowest frequencies, depend on the mesh. The four-phonon rates are sampled at random, so the lifetime and share of a mode that is scattered mostly that way can be far off.", "Tunnelling between branches is in the conductivity, and is left out of the shares of the heat and of the medians.", "Hydrogen's zero-point motion is large, and its effect on the force constants is left out. In our test, r²SCAN gave LiH 1.5 times its measured conductivity, and NaH 3 times a pressed pellet's.", "Wavevectors q are in the reciprocal axes of the conventional cell."], "values": {"conductivity_W_per_m_K": 3.2, "conductivity_by_axis_W_per_m_K": {"a": 3.6, "b": 3.6, "c": 2.5}, "isotopically_pure_conductivity_W_per_m_K": 3.2, "conductivity_in_100_nm_grains_W_per_m_K": 2.6, "conductivity_by_axis_within_one_100_nm_grain_W_per_m_K": {"a": 2.9, "b": 2.9, "c": 2.0}, "frequency_below_which_heat_is_carried_in_100_nm_grains_cm-1": {"50%": 66, "90%": 128}, "percent_of_heat_by_the_lowest_three_branches_in_100_nm_grains": 77, "lattice_thermal_diffusivity_mm2_per_s": 1.8, "isochoric_heat_capacity_MJ_per_m3_K": 1.75, "heat_carriers": {"median_free_path_nm": null, "median_speed_km_per_s": 2.1, "median_lifetime_ps": null, "percent_of_heat_capacity_that_carries_half_the_heat": null}, "frequency_below_which_heat_is_carried_cm-1": {"50%": 61, "90%": 121}, "percent_of_heat_by_frequency_cm-1": {"0 to 20": 9, "20 to 40": 17, "40 to 60": 22, "60 to 80": 25, "80 to 100": 10, "100 to 120": 7, "120 to 140": 4, "140 to 160": 0, "160 to 180": 2, "over 180": 4}, "percent_of_heat_by_branch": {"1": 24, "2": 30, "3": 28, "4": 4, "5": 4, "6": 5, "7 to 12": 6}, "modes_that_carry_the_most_heat": [{"branch": 3, "at": "q = (1/17, 0, 0)", "equivalent_wavevectors": 6, "frequency_cm-1": 24, "speed_km_per_s": 4.8, "lifetime_ps": null, "percent_of_heat": null}, {"branch": 2, "at": "q = (1/17, 0, 0)", "equivalent_wavevectors": 6, "frequency_cm-1": 15, "speed_km_per_s": 3.1, "lifetime_ps": null, "percent_of_heat": null}, {"branch": 2, "at": "q = (0, 1/17, 1/13)", "equivalent_wavevectors": 6, "frequency_cm-1": 16, "speed_km_per_s": 2.3, "lifetime_ps": null, "percent_of_heat": null}, {"branch": 1, "at": "q = (1/17, 0, 1/13)", "equivalent_wavevectors": 6, "frequency_cm-1": 17, "speed_km_per_s": 2.7, "lifetime_ps": null, "percent_of_heat": null}, {"branch": 3, "at": "q = (0, 0, 1/13)", "equivalent_wavevectors": 2, "frequency_cm-1": 17, "speed_km_per_s": 3.5, "lifetime_ps": null, "percent_of_heat": null}, {"branch": 3, "at": "q = (1/17, 0, 1/13)", "equivalent_wavevectors": 6, "frequency_cm-1": 28, "speed_km_per_s": 3.8, "lifetime_ps": null, "percent_of_heat": null}, {"branch": 2, "at": "q = (1/17, 1/17, 1/13)", "equivalent_wavevectors": 12, "frequency_cm-1": 29, "speed_km_per_s": 3.2, "lifetime_ps": null, "percent_of_heat": null}, {"branch": 1, "at": "q = (1/17, 0, 0)", "equivalent_wavevectors": 6, "frequency_cm-1": 13, "speed_km_per_s": 2.7, "lifetime_ps": null, "percent_of_heat": null}], "heat_capacity_weighted_anharmonic_linewidth_percent_of_frequency": 3.5, "that_linewidth_without_four_phonon_scattering_percent": 1.3, "cubic_forces_at_classical_thermal_displacements_percent_of_harmonic": 30, "four_phonon_percent_of_heat_carrying_phonons_scattering": 18, "tunnelling_percent_of_conductivity": 3}, "structure": {"cell": {"a": 4.326, "c": 5.252}, "sites": [["Ba", "1a", 0, 0, 0], ["Ga", "1b", "1/3", "2/3", 0.4523], ["Ge", "1c", "2/3", "1/3", 0.5525], ["H", "1b", "1/3", "2/3", 0.1246]], "relaxed_in": "r²SCAN", "starting_structure": "a calculated one from the Materials Project"}, "ground_state": {"method": "r²SCAN", "program": "dft", "energy_above_hull_meV_per_atom": 0, "magnetic_order": "none"}, "notes_on_the_results": {"notes": ["The isotopes' scattering is by Tamura's formula, with each atom's density of modes from our own sum over 83,333 wavevectors, in place of phono3py's widths.", "The four-phonon rates are our own sum of the golden rule. Beside the quartic constants, their amplitude has the cubic ones in second order, which cancel much of the quartic term where stiff bonds swing. Here four-phonon scattering still gives much of the mean linewidth. Small errors in the fitted constants can spoil that cancellation, so the linewidth may be too high, and the conductivity too low.", "Resonances, which the three-phonon rates already count, are subtracted from the four-phonon ones, and a rate that then falls below zero is set to zero.", "In a piezoelectric crystal single modes' lifetimes are sensitive to the dynamical quadrupoles, which are left out. So the listed modes have no lifetimes or shares of the heat, and only the speed is given for the carriers.", "The conductivity would be 30% higher without four-phonon scattering, and 3% lower in the relaxation-time approximation.", "Our own correction for the longest sound waves, which phono3py's mesh samples poorly, gives 6% of the conductivity.", "The grains' walls are taken to scatter every phonon. The conductivity in grains includes 0.09 W/(m K) of tunnelling, which was calculated again with the walls' scattering added to the modes' widths. The values by axis within one grain include tunnelling.", "By the fitted force constants, the lowest optical mode at Γ is 101 cm⁻¹, moving the atoms mostly perpendicular to c, with 51% of its kinetic energy on Ba, 25% on Ga and 25% on Ge; and the lowest mode of the waves that double the cell, at L, is 63 cm⁻¹, moving the atoms mostly perpendicular to c, with 62% of its kinetic energy on Ba, 19% on Ga and 19% on Ge. A mode can be low because its atoms are heavy, so these shares needn't show which atom is held most loosely.", "A separate calculation of its harmonic spectrum, by frozen waves, found no imaginary mode at its own wavevectors.", "The remaining notes are on the crystal's structure and ground state.", "At its size, the gap in r²SCAN is typically 20 to 40% too narrow, by our tests, and can be under half the real one."]}, "run_times": {"this_property": ["Drawing of randomly displaced supercells: 1 s on 4 vCPUs (Intel Xeon).", "r²SCAN single point, 148 runs: from 8 s (16 atoms, 16 k-points) to 27 s (24 atoms, 16 k-points) on 4 vCPUs, summing to 40 min.", "r²SCAN single point, 6 runs (32 atoms): from 11 s (18 k-points) to 14 s (3×3×3 k-mesh) on 16 vCPUs (AMD EPYC), summing to 75 s.", "r²SCAN DFPT permittivity and Born charges with their ground state (4 atoms, 525 k-points, 1,029-point k-mesh for the density and further k-points of its own for the field's response): 25 s on 16 vCPUs (AMD EPYC).", "phono3py and our own script, phonon Boltzmann transport with three-phonon scattering and randomly sampled four-phonon processes, after a fit of force constants to given forces (4 atoms, 3,757 three-phonon q-points): 10 min on 16 vCPUs (AMD EPYC).", "Together these used 5.8 vCPU-hours."]}}